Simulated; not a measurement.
{"formula": "Rb3KSb2O5", "space_group": "Cm", "property": "Bader charges", "method": {"name": "r²SCAN, with Bader's analysis of the density", "program": "our DFT code", "known_error": "In our tests on over 100 crystals, our DFT code's and VASP's mean charges of an element differed by 0.01 e in the median, and by about 0.3 e at most, in perchlorates, where our DFT code's match a calculation with all the electrons."}, "notes": ["A Bader charge is not an oxidation state: in a salt it's usually smaller, and in an alloy it also counts how the atoms share the space.", "Our own script averages the atoms' charges, and gives any maximum of the density on a bond between two like atoms of a non-metal or metalloid to those atoms.", "The values leave out spin–orbit coupling.", "The remaining notes are on the crystal's structure and ground state.", "The gap in r²SCAN is typically 20 to 30% too narrow, by our tests."], "values": {"mean_charges_e": {"Rb": 0.84, "K": 0.85, "Sb": 1.68, "O": -1.34}, "mean_basin_volumes_Å3": {"Rb": 27.3, "K": 21.2, "Sb": 29.4, "O": 18.9}}, "structure": {"cell": {"a": 10.092, "b": 6.563, "c": 7.823, "beta": 97.57}, "sites": [["Rb", "2a", 0, 0, 0], ["Rb", "2a", 0.3303, 0, 0.2878], ["Rb", "2a", 0.659, 0, 0.6458], ["K", "2a", 0.6655, 0, 0.1466], ["Sb", "2a", 0.3014, 0, 0.809], ["Sb", "2a", 1.002, 0, 0.4567], ["O", "2a", 0.113, 0, 0.687], ["O", "4b", 0.0792, 0.2254, 0.3504], ["O", "4b", 0.2758, 0.2246, 0.9566]], "relaxed_in": "r²SCAN", "starting_structure": "a calculated one from the Open Quantum Materials Database"}, "ground_state": {"method": "r²SCAN", "program": "our DFT code", "energy_above_hull_meV_per_atom": 13, "magnetic_order": "none"}, "run_times": {"this_property": ["Our DFT code, r²SCAN single point with Bader charges (11 atoms, 144 k-points): 36 s on 4 vCPUs (Intel Xeon)."]}}